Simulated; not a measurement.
{"formula": "Zn2AuTe3", "space_group": "Cc", "property": "plasma frequency and Fermi velocity", "method": {"name": "r²SCAN+rVV10", "program": "The DFT code and BoltzTraP2 26.3.1", "known_error": "In our tests on 28 metals, its plasma frequencies missed the measured ones by 13% in the median and were mostly too high, most of all in the magnets Fe and FeSn, at 1.7 and 2.6 times the measured."}, "notes": ["BoltzTraP2 interpolated the bands from 464 irreducible k-points. The sums over the Fermi surface are at 300 K, without spin–orbit coupling. The plasma frequency is Drude's, unscreened. All electrons are taken to have one mean free path λ, which isn't calculated. Correlations that make electrons heavier are left out."], "values": {"plasma_frequency_eV": 2.73, "rms_fermi_velocity_1e5_m_per_s": 4.62, "resistivity_times_mean_free_path_1e-16_ohm_m2": 32.8, "lowest_plasma_frequency_eV": 2.5, "highest_plasma_frequency_eV": 3.06, "resistivity_times_mean_free_path_along_best_axis_1e-16_ohm_m2": 25.4, "resistivity_times_mean_free_path_along_worst_axis_1e-16_ohm_m2": 40.7}, "structure": {"cell": {"a": 7.51, "b": 13.023, "c": 7.396, "beta": 109.15}, "sites": [["Zn", "4a", 0, 0.0828, 0], ["Zn", "4a", 0.0014, 0.248, 0.5008], ["Au", "4a", 0.4974, 0.0817, 0.5021], ["Te", "4a", 0.3693, 0.0877, 0.1187], ["Te", "4a", 0.371, 0.2538, 0.6244], ["Te", "4a", 0.3795, 0.4175, 0.1252]], "relaxed_in": "r²SCAN+rVV10", "starting_structure": "a calculated one from the Alexandria database"}, "ground_state": {"method": "r²SCAN+rVV10", "program": "dft", "energy_above_hull_meV_per_atom": 99, "magnetic_order": "none"}, "notes_on_the_results": {"notes": ["The plasma frequency is 3.06 eV at 19° from c, 2.61 along b and 2.50 at 19° from the normal to the bc plane, with a root mean square of 2.73. On their own k-mesh, these sums have 0.38 states per eV and atom at the Fermi level.", "The resistivity times λ is 25.4 × 10⁻¹⁶ Ω m² at 16° from c, 36.5 along b and 40.7 at 16° from the normal to the bc plane, with a harmonic mean of 32.8."]}, "run_times": {"this_property": ["r²SCAN+rVV10 single point with band energies, 5 runs (12 atoms, 135 k-points): from 33 s (bands at 76 k-points) to 60 s (bands at 464 k-points) on 16 vCPUs (AMD EPYC), summing to 3.7 min.", "BoltzTraP2, band interpolation and Boltzmann transport, 3 runs (12 atoms, 5 bands): from 2 s (76 irreducible k-points) to 3 s (183 irreducible k-points) on 4 vCPUs (AMD EPYC), summing to 7 s.", "Together these used 59 vCPU-minutes."]}}